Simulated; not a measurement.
{"formula": "BaI2", "space_group": "Pnma", "property": "relaxed structure and ground state", "method": {"name": "revPBE", "program": "dft", "in_general": "The crystal is relaxed with density functional theory in a plane-wave PAW code, using revPBE, a GGA functional, with spin. DFT starts from a learned potential's guess (PET-MAD or PET-OMat) where that lies near the starting structure, and from the starting structure too where the guess goes far. A few collinear magnetic orders are tried wherever a moment survives, and the relaxation keeps the starting symmetry unless such an order lowers it. All this is at 0 K, for perfectly ordered crystals, without zero-point energy, spin–orbit coupling, a Hubbard U or long-range dispersion forces.", "caveats": ["Spin–orbit coupling, which is left out, may narrow this gap. In our tests on 207 iodides, pooled over methods from PBE and r²SCAN to hybrids and G₀W₀, it took 0.2 eV off the gap in the median, and up to 0.5."]}, "values": {"volume_Å3_per_atom": 47.88, "density_g_per_cm3": 4.52, "formation_energy_eV_per_atom": -1.787, "band_gap_eV": 3.82, "least_direct_gap_eV": 3.82, "magnetic_order": "none"}, "structure": {"cell": {"a": 9.072, "b": 5.622, "c": 11.265}, "sites": [["Ba", "4c", 0.2387, 0.25, 0.0931], ["I", "4c", 0.0006, 0.25, 0.8459], ["I", "4c", 0.138, 0.25, 0.411]], "relaxed_in": "revPBE", "starting_structure": "a measured one from the Crystallography Open Database", "before_relaxation": {"space_group": "Pnma", "cell": {"a": 8.922, "b": 5.304, "c": 10.695}, "sites": [["Ba", "4c", 0.2366, 0.25, 0.1215], ["I", "4c", 0.029, 0.25, 0.8387], ["I", "4c", 0.1393, 0.25, 0.4265]]}}, "measured": ["Measured at an unlisted temperature: a = 8.922 Å, b = 5.304 Å and c = 10.695 Å (Brackett et al., Journal of Physical Chemistry 67, 2132, 1963; COD 1527184). The relaxed volume is 13.5% larger. In the measured cell, the relaxed fractional coordinates put the farthest atom 0.30 Å from its measured place."], "notes_on_the_results": {"notes": ["Relaxed BaI₂: space group Pnma, 12 atoms in the primitive cell, 47.88 Å³ per atom, 4.52 g/cm³", "Neighbours: Ba has 7 I at 3.52 to 3.70 Å. I1 has 3 Ba (1 at 3.52 and 2 at 3.62 Å). I2 has 4 Ba (1 at 3.62, 2 at 3.66 and 1 at 3.70 Å).", "Formation energy: −1.787 eV per atom, from bcc Ba (space group Im-3m) and solid I₂ (space group Cmce).", "Magnetism: no moments survive from a start with parallel spins.", "Band gap (revPBE): 3.82 eV, direct, at Γ. Spin–orbit coupling, which is left out, may narrow this gap. In our tests on 207 iodides, pooled over methods from PBE and r²SCAN to hybrids and G₀W₀, it took 0.2 eV off the gap in the median, and up to 0.5."]}, "run_times": {"this_calculation": ["revPBE single point (12 atoms, 24 k-points, spin-polarised): 15 s on 4 vCPUs (AMD EPYC).", "revPBE relaxation (12 atoms, 24 k-points, 8 steps): 23 s on 4 vCPUs (AMD EPYC).", "revPBE relaxation (12 atoms, 72 k-points, 2 steps): 11 s on 16 vCPUs (AMD EPYC).", "revPBE single point with band energies, 3 runs (12 atoms, 16 k-points): from 8 s (bands at 5 k-points) to 17 s (bands at 42 k-points) on 4 vCPUs (AMD EPYC), summing to 36 s.", "Together these used 7.9 vCPU-minutes."]}}